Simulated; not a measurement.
{"formula": "AlNbO4", "space_group": "P2/c", "property": "elastic stiffness", "method": {"name": "r²SCAN, from the stresses under strains of about 1% with the atoms relaxed, at 0 K", "program": "dft", "known_error": "In our tests of r²SCAN on semiconductors and insulators without moments, the bulk modulus was typically 6% from the measured one (167 crystals), and the shear modulus 4%, mostly too high (57)."}, "notes": ["The constants are the independent ones, in Voigt's notation, with x along a and y in the plane of a and b.", "The first three moduli are a polycrystal's, as Hill's means of Reuss's and Voigt's bounds, and they give the sound speeds and the Debye temperature. The hydrostatic bulk modulus is a single crystal's, in the limit of zero pressure. The minimum conductivity is Cahill's estimate of what vibrations alone would carry in the same solid fully disordered, at high temperature, and isn't the crystal's.", "An elastically stable crystal can still have unstable vibrations.", "The remaining notes are on the crystal's structure and ground state.", "In a wide-gap oxide of Ti, V, Nb, Ta, Mo or W, the gap in r²SCAN is typically 0 to 15% below the measured edge of absorption, by our tests."], "structure": {"cell": {"a": 4.542, "b": 5.45, "c": 4.867, "beta": 91.88}, "sites": [["Al", "2e", 0, 0.1572, 0.25], ["Nb", "2f", 0.5, 0.6894, 0.25], ["O", "4g", 0.2227, 0.11, 0.9299], ["O", "4g", 0.2665, 0.3817, 0.4137]], "relaxed_in": "r²SCAN", "starting_structure": "a calculated one from the Alexandria database"}, "values": {"bulk_modulus_GPa": 219, "shear_modulus_GPa": 94.6, "young_modulus_GPa": 248, "poisson_ratio": 0.31, "elastically_stable": true, "elastic_constants_GPa": {"C11": 365, "C12": 171, "C13": 176, "C22": 340, "C23": 116, "C33": 405, "C44": 85.8, "C55": 125, "C66": 69.2, "C15": -11.6, "C25": -57.6, "C35": -39.4, "C46": 8.1}, "density_g_per_cm3": 5.07, "hydrostatic_bulk_modulus_GPa": 211, "bulk_modulus_bounds_GPa": [211, 226], "shear_modulus_bounds_GPa": [90.0, 99.1], "universal_anisotropy_index": 0.58, "bulk_over_shear_modulus": 2.31, "young_moduli_along_x_y_z_GPa": [236, 237, 310], "linear_compressibilities_along_x_y_z_per_TPa": [1.02, 2.16, 1.56], "longitudinal_sound_speed_km_per_s": 8.24, "transverse_sound_speed_km_per_s": 4.32, "mean_sound_speed_km_per_s": 4.83, "debye_temperature_K": 667, "minimum_lattice_thermal_conductivity_W_per_m_K": 2.0}, "ground_state": {"method": "r²SCAN", "program": "dft", "energy_above_hull_meV_per_atom": 15, "magnetic_order": "none"}, "notes_on_the_results": {"notes": ["The remaining notes are on the crystal's structure and ground state.", "The crystal lies 15 meV per atom above another structure of this formula, one from the Materials Project in space group C2/m."]}, "run_times": {"this_property": ["r²SCAN relaxation in a fixed cell for the elastic constants, 9 runs (12 atoms, 144 k-points): from 7 s (1 step) to 18 s (5 steps) on 16 vCPUs, summing to 1.9 min."]}}